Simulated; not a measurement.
{"formula": "Ti3VIn2", "space_group": "P-3m1", "property": "relaxed structure and formation energy", "method": {"name": "r²SCAN", "program": "dft", "known_error": "On magnetic metals in our tests, it missed measured formation enthalpies by 0.08 eV per atom and volumes by 2% on average. Its competing phases and elements may have used any of our builds. Put on one zero, their energies agreed within 0.13 meV per atom in nine of ten, but about one magnetic run in fifty ended in another state."}, "notes": ["The hull is built from a list of measured and predicted phases of these elements, in the same method. Most of those were relaxed by a learned potential and then loosely by DFT, which in a few left the potential's cell as it was.", "In our tests the cohesive energies of 22 transition metals missed by 0.4 eV per atom on average, and a compound carries its elements' errors in proportion.", "The states at the Fermi level are averaged over about 0.1 eV.", "A label such as Ti1 counts that element's sites, in the structure's order.", "The formation energy is relative to ω-Ti (lower in r²SCAN than its usual form), bcc V and tetragonal In.", "Our list of phases has no other structure of this formula, so none was compared.", "r²SCAN can give a metal moments that are too large, or that the real one lacks, and can choose the wrong order."], "values": {"formation_energy_eV_per_atom": -0.167, "energy_above_hull_meV_per_atom": 48, "cohesive_energy_eV_per_atom": 4.09, "band_gap_eV": 0.0, "states_at_fermi_level_per_eV_per_atom": 0.68, "unenhanced_sommerfeld_coefficient_mJ_per_K2_per_mol_of_atoms": 1.61, "density_g_per_cm3": 6.53, "volume_Å3_per_atom": 17.98, "magnetic_order": "ferromagnetic", "kind_of_order_is_decided_in_this_method": true, "net_moment_μB_per_formula_unit": 0.81, "dimensions_of_bonding": 3, "is_polar": false, "nearest_neighbours_Å": {"Ti–In": 2.77, "Ti–V": 2.86}, "neighbours": {"Ti1": "2 V at 2.86 Å, 6 In at 2.93 Å and 6 Ti at 3.24 Å", "Ti2": "5 In (3 at 2.77, 1 at 2.78 and 1 at 2.93 Å), 3 V at 2.90 Å and 6 Ti (3 at 3.24 and 3 at 3.44 Å)", "V": "8 Ti (2 at 2.86 and 6 at 2.90 Å) and 6 In at 3.19 Å", "In": "8 Ti (3 at 2.77, 1 at 2.78 and 4 at 2.93 Å) and 3 V at 3.19 Å"}, "shortest_distances_of_other_pairs_Å": {"In–In": 3.53}, "lowest_mixture_of_other_formulas": [{"formula": "Ti2VIn", "space_group": "P4/mmm", "share_of_atoms": 0.667, "formation_energy_eV_per_atom": -0.191, "structure_is_from": "OQMD"}, {"formula": "TiIn", "space_group": "P4/mmm", "share_of_atoms": 0.333, "formation_energy_eV_per_atom": -0.263, "structure_is_from": "the Materials Project"}], "energy_above_that_mixture_meV_per_atom": 48}, "structure": {"cell": {"a": 4.671, "c": 5.711}, "sites": [["Ti", "1a", 0, 0, 0], ["Ti", "2d", "1/3", "2/3", 0.3137], ["V", "1b", 0, 0, 0.5], ["In", "2d", "1/3", "2/3", 0.8]], "relaxed_in": "r²SCAN", "before_relaxation": {"source": "a guess, made by putting other elements into a known structure and scaling its cell", "space_group": "P-3m1", "cell": {"a": 4.678, "c": 5.579}, "sites": [["Ti", "1a", 0, 0, 0], ["Ti", "2d", "1/3", "2/3", 0.2717], ["V", "1b", 0, 0, 0.5], ["In", "2d", "1/3", "2/3", 0.7665]]}}, "notes_on_the_results": {"notes": ["DFT reaches this structure both by itself and after a learned potential has taken the relaxation's first steps. No distortion of lower symmetry was looked for, except any that an order of spins or orbitals brings, so the crystal may be unstable against one."]}, "run_times": {"relaxation_and_ground_state": ["The learned potential PET-OMat, first guess at the structure, which DFT may not use (6 atoms): 8 s on 4 vCPUs (Intel Xeon).", "r²SCAN single point, 3 runs (6 atoms, spin-polarised): from 10 s (100 k-points) to 18 s (525 k-points, light settings) on 4 vCPUs (AMD EPYC), summing to 43 s.", "r²SCAN relaxation, 4 runs (spin-polarised): from 17 s (6 atoms, 448 k-points, 7 steps) to 58 s (24 atoms, 144 k-points, 8 steps) on 16 vCPUs (AMD EPYC), summing to 2.6 min.", "r²SCAN relaxation (6 atoms, 144 k-points, spin-polarised, 8 steps): 18 s on 4 vCPUs (AMD EPYC).", "r²SCAN single point, 8 runs: from 6 s (6 atoms, 525 k-points, light settings) to 36 s (12 atoms, 243 k-points, spin-polarised, light settings) on 4 vCPUs (AMD EPYC), summing to 2.6 min.", "r²SCAN single point, 5 runs (spin-polarised): from 14 s (12 atoms, 288 k-points, light settings) to 60 s (24 atoms, 288 k-points) on 16 vCPUs (AMD EPYC), summing to 2.1 min.", "r²SCAN single point with band energies (6 atoms, 1,152 k-points, bands at 231 k-points, spin-polarised): 16 s on 16 vCPUs (AMD EPYC).", "Together these used 95 vCPU-minutes."]}}